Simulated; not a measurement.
{"fragment": "Rh(EtCp)(cod)", "formula": "RhC15H21", "covered_by": "CO*, 9 in the cell, or 5.7 a nm²", "abbreviations": {"EtCp": "ethylcyclopentadienyl, C7H9", "cod": "1,5-cyclooctadiene, C8H12"}, "face": "Rh(111)", "about": "Part of a network of reactions for the thermal atomic layer deposition of Rh on itself. The slab was cut from the crystal at rev-vdW-DF2's lattice (a = 3.811 Å), and is 6.6 Å thick, with its lowest 50% of atoms held. In rev-vdW-DF2's tests of this slab with Cl, CO and an adatom, a finer k-mesh than the energies' moved an energy of adsorption by up to 0.01 eV (0.6%), a wider cell (where the site was the same) by 0.04 eV (2.1%), and more held layers by 0.06 eV (3.0%), where the percentages are of those energies' mean size. The clean slab has no moment in rev-vdW-DF2, but r²SCAN+rVV10 has a magnetic state that is 3 meV an atom lower, which isn't used.", "method": "Plane-wave PAW DFT in our DFT code. rev-vdW-DF2 made the structures and vibrations, from starts that learned potentials proposed, and r²SCAN+rVV10, optB88-vdW and RPBE are single points on those structures. optB88-vdW is close kin to rev-vdW-DF2, so their agreement shows little. RPBE has no dispersion, so it binds large fragments too weakly, to the slab and to each other. A star marks what is adsorbed. Energies are electronic, with no zero-point energy unless they say so. PET-MAD ran with D3 dispersion. The slab is Rh100, with its lowest 50 atoms held, in a cell of 1.57 nm² by 27.5 Å, with a dipole correction. Its k-mesh is 2×2 shifted for structures and 3×3 for energies, which are extrapolated from a Gaussian smearing of 0.2 eV. Each energy had a search for lower electronic states. rev-vdW-DF2's also tested for a magnet, and the other methods have spin only where it found one. In a bond or a structure the slab's atoms are marked (s) and the layer's (l), and z is from the slab's highest atom under the layer alone. Atoms count as bonded within 1.22 times the sum of their covalent radii plus 0.1 Å, and hollows of different stacking aren't told apart. Wavenumbers are with the slab held still, so by the reduced mass the stretch of a bond to one of its atoms is too low, by up to about half where that atom is much the lighter. The layer is held still too, so the stretch of a heavy atom's bond to one of its light atoms can be several times too low. The layer's copies are spectators, and whatever the equation names is added to them. Every structure has that same count, which stay whole on the slab but are arranged anew, and its energy is taken against the layer alone, as its own search arranged it, which needn't be the lowest way. What is added can squeeze the spectators into the rest of a small cell, which can cost more than on a wide face at this coverage. Only a metal atom that is added, bare or in a complex, may bond to spectators, and not if one of its ligands is their like. Any other bond to one counts as another species, and so as another step. Whether such a layer would form, or last at a process's temperature, isn't tested here.", "the_layer_alone_in_rev-vdW-DF2": {"copies_by_their_bonds": {"C to 3 Rh": 9}}, "known_errors": ["Against 9 binding energies of H, O and small molecules on Ru, Rh and Ir, derived from measurements, the mean absolute error was 0.33 eV (29% of the mean size) in rev-vdW-DF2, 0.49 (43%) in r²SCAN+rVV10, 0.33 (29%) in optB88-vdW and 0.29 (25%) in RPBE. In rev-vdW-DF2, all of them were too strong. RPBE's error is mostly that of NH₃ and two alkanes, which it binds too weakly or not at all. In rev-vdW-DF2, 7 differences between them of over 0.2 eV (0.61 on average) were 25% off, and 100% had the right sign. So rev-vdW-DF2 missed our pass mark (0.2 eV and 25%, with differences under 50% off and 85% right in sign). Trends between faces are barely tested. No measured case had a halogen, a precursor or a large ligand, or was on Mo or a compound.", "In all 26 whole reactions that were checked against tabulated enthalpies (of metal halides, carbonyls and RuO₄), all four methods put the way from the gaseous precursor to the film too far uphill, by a mean 1.6 to 1.9 eV a molecule (47% to 57% of the mean size). Their spread doesn't show this error, and how it's shared among the steps is unknown.", "That check is of clean faces. Among spectators only two values were checked, water's binding among O on Ru and CO's barrier to burning among O on Rh (with 0.44 of a layer, against the measured 0.5), and the mean absolute error was 0.18 eV (20% of the mean size) in rev-vdW-DF2, 0.33 (37%) in r²SCAN+rVV10, 0.18 (21%) in optB88-vdW and 0.27 (30%) in RPBE. These are too few for a pass.", "A lower arrangement may exist. A fragment that is no step's reactant has seldom had such a start.", "Of 161 random states and tops on covered faces, a search twice as long from another seed found one lower by over 0.1 eV for 29 (18%), by 1.12 eV at most, and only a higher one for 25. It found one for 1 of the 2 that had none.", "In 14 random cases with no spin in the narrower cells, VASP's r²SCAN+rVV10 gave the saddles' heights over their two ends within 0.008 eV of this program's on average (1.0% of their mean size), and 0.04 eV at worst."], "search": "The learned potential PET-MAD relaxed 56 starts, and then 32 changes to the lowest. The starts brought the free molecule down onto the layer or into a hole in it, or took its poses from the clean face, so a lower form may lie behind a barrier. Another learned potential relaxed the lowest again. DFT relaxed 5 of the proposed structures.", "reaction": "Rh(EtCp)(cod)(g) → Rh(EtCp)(cod)*", "its_energy_eV": {"covered": {"rev-vdW-DF2": -2.59, "r²SCAN+rVV10": -3.12, "optB88-vdW": -2.73, "RPBE": 0.02, "range": "3.14 eV, 148% of their mean size (0.53 eV without RPBE)", "signs": "too near zero to tell"}, "clean": {"rev-vdW-DF2": -1.56, "r²SCAN+rVV10": -1.96, "optB88-vdW": -1.63, "RPBE": 0.37}}, "rise_from_the_clean_face_eV": {"rev-vdW-DF2": -1.02, "r²SCAN+rVV10": -1.16, "optB88-vdW": -1.11, "RPBE": -0.36, "range": "0.80 eV, 88% of their mean size (0.14 eV without RPBE)", "signs": "agree"}, "in_rev-vdW-DF2": {"bonded": "C to 1 Rh (×4)", "bonded_on_the_clean_face": "C to 1 Rh (×2)", "bonds_to_the_slab_Å": {"C9–Rh(s)": [2.3], "C12–Rh(s)": [2.22], "C14–Rh(s)": [2.21], "C16–Rh(s)": [2.35]}, "own_bonds_Å": {"C2–C6": 1.52, "Rh1–C9": 2.45, "C6–C9": 1.52, "Rh1–C10": 2.25, "C9–C10": 1.47, "Rh1–C12": 2.29, "C10–C12": 1.46, "Rh1–C14": 2.31, "C12–C14": 1.48, "Rh1–C16": 2.44, "C9–C16": 1.46, "C14–C16": 1.47, "Rh1–C18": 2.12, "Rh1–C20": 2.13, "C18–C20": 1.42, "C20–C22": 1.52, "C22–C25": 1.54, "Rh1–C28": 2.14, "C25–C28": 1.51, "Rh1–C30": 2.15, "C28–C30": 1.42, "C30–C32": 1.52, "C18–C35": 1.51, "C32–C35": 1.54}, "bader_charge_e": 0.54, "bader_charges_e": {"Rh1": 0.48, "C2": 0.02, "C6": 0.06, "C9": -0.1, "C10": -0.15, "C12": -0.15, "C14": -0.18, "C16": -0.14, "C18": -0.07, "C20": -0.07, "C22": 0.05, "C25": 0.05, "C28": -0.07, "C30": -0.09, "C32": 0.05, "C35": 0.06}, "work_function_eV": {"the_layer_alone": 6.86, "with_it": 4.85}, "wavenumbers_cm-1": "32 34 44 56 73 77 88 104 124 154 164 180 200 203 238 240 265 296 301 324 349 367 376 408 440 464 488 503 521 554 581 673 675 718 720 762 771 786 809 815 827 835 859 869 871 882 885 929 949 957 963 965 978 986 993 1000 1026 1032 1058 1071 1118 1145 1160 1170 1171 1198 1205 1214 1226 1236 1261 1282 1283 1288 1312 1319 1326 1354 1359 1360 1363 1382 1417 1421 1424 1432 1440 1452 1458 1469 2643 2864 2905 2908 2956 2961 2965 2966 2973 2976 2993 3000 3007 3012 3024 3025 3028 3039 3081 3116 3132", "to_the_nearest_spectators_Å": ["H17–O(l) 2.30", "H11–O(l) 2.41", "H15–O(l) 2.50"], "structure_Å": "Rh1 0.00 0.00 4.10; C2 0.53 3.74 3.22; H3 1.06 3.25 4.05; H4 0.23 4.75 3.55; H5 1.26 3.88 2.39; C6 -0.69 2.95 2.77; H7 -1.43 2.87 3.58; H8 -1.23 3.54 1.99; C9 -0.37 1.56 2.25; C10 -1.29 0.40 2.30; H11 -2.35 0.46 2.52; C12 -0.55 -0.83 2.04; H13 -0.91 -1.82 2.31; C14 0.89 -0.46 2.02; H15 1.70 -1.13 2.32; C16 0.96 1.00 2.10; H17 1.87 1.53 2.37; C18 -1.32 0.70 5.61; H19 -2.09 1.31 5.13; C20 -1.45 -0.71 5.48; H21 -2.29 -1.07 4.87; C22 -0.89 -1.72 6.47; H23 -0.85 -1.27 7.48; H24 -1.59 -2.57 6.54; C25 0.49 -2.23 6.04; H26 1.06 -2.62 6.91; H27 0.37 -3.09 5.36; C28 1.30 -1.19 5.31; H29 2.08 -1.59 4.65; C30 1.44 0.17 5.69; H31 2.29 0.71 5.27; C32 0.84 0.76 6.96; H33 0.77 -0.01 7.73; H34 1.52 1.53 7.35; C35 -0.54 1.40 6.70; H36 -1.14 1.44 7.63; H37 -0.40 2.45 6.38; Rh(s) 0.13 1.68 0.01; Rh(s) -1.22 -0.67 -0.07; Rh(s) 1.45 -0.67 -0.12; O(l) 4.01 2.35 2.56; O(l) -3.83 2.36 2.56; O(l) 3.98 -2.14 2.50"}, "run_times": ["a search for a fragment's layers with the learned potential PET-MAD (162 atoms): 3,281 s on 16 vCPUs (AMD EPYC).", "anneals by molecular dynamics, and relaxations with a learned potential, and not DFT (118 atoms): 119 s on one shared H100.", "relaxations with a learned potential, and not DFT, 2 runs (118 to 155 atoms): 2 to 3 s each on one shared H100.", "rev-vdW-DF2 relaxation of a slab in our DFT code, 9 runs (118 to 155 atoms): 148 to 2,694 s each on 16 vCPUs (AMD EPYC, Intel Xeon).", "rev-vdW-DF2 single point on a slab in our DFT code, with a search for lower electronic states, 4 runs (118 to 155 atoms): 60 to 1,902 s each on 16 vCPUs (AMD EPYC, Intel Xeon).", "a search for a fragment's poses with the learned potential PET-MAD (137 atoms): 1,999 s on 16 vCPUs (Intel Xeon).", "a search for a fragment's poses among spectators with the learned potential PET-MAD (155 atoms): 630 s on 16 vCPUs (AMD EPYC).", "r²SCAN+rVV10 single point on a slab in our DFT code, with a search for lower electronic states, 2 runs (118 to 155 atoms): 467 to 494 s each on 16 vCPUs (AMD EPYC).", "optB88-vdW single point on a slab in our DFT code, with a search for lower electronic states, 2 runs (118 to 155 atoms): 214 to 377 s each on 16 vCPUs (AMD EPYC, Intel Xeon).", "RPBE single point on a slab in our DFT code, with a search for lower electronic states, 2 runs (118 to 155 atoms): 114 to 326 s each on 16 vCPUs (AMD EPYC, Intel Xeon).", "rev-vdW-DF2 force constants of an adsorbate by finite differences in our DFT code, 7 runs (155 atoms): 1,243 to 4,087 s each on 16 vCPUs (AMD EPYC, Intel Xeon)."]}